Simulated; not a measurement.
{"material": "amorphous La₀.₆Al₀.₄O₀.₉₁N₀.₃₉ on 4H-SiC", "family": "amorphous insulators on GaN and silicon carbide", "design": {"channel": "4H-SiC", "host": "La", "guest": "Al", "share": 0.4, "nitrogen": 0.3}, "what": "band alignment of amorphous La₀.₆Al₀.₄O₀.₉₁N₀.₃₉ on 4H-SiC(0001)", "method": "The line-up is the mean of 10 stacks in r²SCAN, and the insulator's edges are the median of 6 vibrating cells in dielectric-dependent PBE0. All were quenched with the learned potential PET-MAD. The channel's edges are HSE06's, with spin–orbit coupling. The code is our DFT code, but for the channel's lattice and spin–orbit shift and the permittivity, which are VASP's. The interfaces are abrupt, with no interlayer. A stack has a gap if r²SCAN gives it over 0.3 eV at its one k-point. The others are averaged in, and the barriers are unsound if they are the majority. The optical permittivity is from r²SCAN in VASP.", "check_against_measurements": {"summary": "Barriers for holes were compared with 18 photoemission values from three groups, mostly of simple oxides on GaN. A change of insulator within one group's values was 0.63 eV off, against 1.03 eV for predicting no change, but among the metal oxides alone it was hardly better than predicting no change. Barriers for electrons failed the same check (1.6 eV off, no better than no change), and oxynitrides, the interface's own dipole and the other properties are unchecked.", "properties": {"barrier for holes": {"bar": "missed, with an error in a change of 0.63 eV, where 0.5 was allowed and predicting no change gives 1.03", "least_change_taken_as_resolved": "0.65 eV"}}, "failed": {"barrier for electrons": "an error in a change of 1.63 eV, against a bar of 0.50 and 1.60 for predicting no change"}}, "known_limit": "Against 12 measured cases on GaN and SiC, ten of this method's conduction edges were within about 0.8 eV, as often high as low. MgO's was about 3 eV too low, and that of an oxide of Al and Ti 1.5 eV too high. So a change in the barrier for electrons between insulators was no better than predicting none.", "caveats": ["By our own rule, a cell is partly crystallised if its cations' strongest Bragg peak is over half a perfect crystal's. Glassy ones have 0.15 to 0.4 of it, and some lie between.", "The hybrid's gaps of these glasses can miss those of real films by about 2 eV either way. Silica's is 9.9 eV against a measured 8.9 (Afanas'ev and Stesmans, 2000), and MgO's barriers on GaN are 2.3 eV for holes and 0.1 for electrons, against a measured 1.2 and 2.8 (Supardan and colleagues, 2019)."], "percent_of_stacks_with_a_gap": 100.0, "channel_gap_ev": 3.137, "values": {"electron_barrier_ev": 0.247, "hole_barrier_ev": 0.475, "insulator_gap_ev": 3.859, "density_g_cm3": 5.128, "optical_permittivity": 4.315}, "standard_errors_of_sampling": {"electron_barrier_ev": 0.16, "hole_barrier_ev": 0.13, "insulator_gap_ev": 0.097, "density_g_cm3": 0.036, "optical_permittivity": 0.054}, "partly_crystallised_but_counted_with_the_rest": {"stacks": "0 of 10", "cells_of_the_glass": "0 of 6"}, "definitions": "The barrier for holes is the channel's valence edge less the insulator's, and that for electrons is the insulator's conduction edge less the channel's. By our own rule, the glass's valence edge passes over one filled level for every 20 anions, which in oxides usually puts it 0.2 to 0.7 eV under the highest, and with nitrogen can put it further. Its conduction edge passes over up to as many empty levels that are spread over fewer than ten atoms.", "run_times": ["r²SCAN and HSE06 on the channel's crystal in our DFT code (8 atoms): 8 s on 16 vCPUs (Intel Xeon).", "melt, quench and vibrations of the glass with PET-MAD, 6 runs (104 atoms): 1,958 to 2,063 s each on 4 vCPUs (AMD EPYC).", "r²SCAN relaxation of the glass in our DFT code, 6 runs (104 atoms): 198 to 858 s each on 16 vCPUs (AMD EPYC, Intel Xeon).", "levels of the glass in our DFT code, once with HSE06 and twice with dielectric-dependent PBE0, 6 runs (104 atoms): 335 to 653 s each on 16 vCPUs (AMD EPYC, Intel Xeon).", "melt and quench of the insulator on the channel with PET-MAD, 10 runs (282 atoms): 725 to 1,823 s each on 16 vCPUs (AMD EPYC, Intel Xeon).", "r²SCAN relaxation of the stack in our DFT code, 10 runs (378 atoms): 339 to 571 s each on 16 vCPUs (AMD EPYC, Intel Xeon)."]}